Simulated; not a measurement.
{"formula": "BiMgVO5", "space_group": "P2_1/c", "property": "Seebeck coefficient against doping and temperature", "of": {"carriers": "holes"}, "method": {"name": "Boltzmann equation at a constant relaxation time, on r²SCAN's bands with spin–orbit coupling", "program": "The DFT code and BoltzTraP2 26.3.1", "known_error": "In our only tests with gaps over 1 eV in r²SCAN, on three oxides and TiCoSb, whose gaps reach 2.2 eV, it fell short of all 14 measured coefficients, typically by a third. Our checks add no k-points between the lines that a note describes, so a value can occasionally be off by several times what they show, above all where many bands cross near an edge, as in a supercell."}, "notes": ["Each mass is that of one parabolic band with as many holes and the same conductivity or Seebeck coefficient.", "The values without an axis are for grains of all orientations side by side. In so low a symmetry the axes are the conductivity's principal ones, which are found anew at each doping and temperature.", "While one sign of carrier conducts, the coefficient depends on how the relaxation time changes with energy, and not on its length. The second set of values has scattering in proportion to the density of states, which in doped crystals missed measurements by more, nearly always falling short, and sometimes had the wrong sign.", "Doping only moves the Fermi level in the static crystal's bands, which is crude at 10²¹ per cm³. Phonon drag and polarons are left out, and whether the crystal can be so doped or so heated isn't calculated.", "The remaining notes are on the crystal's structure and ground state.", "With spin–orbit coupling a gap in r²SCAN is usually too narrow, so it needn't be nearer the real one than the gap without."], "caution": "Some of these results are doubtful; see the notes after them.", "structure": {"cell": {"a": 5.31, "b": 11.605, "c": 7.847, "beta": 113.03}, "sites": [["Bi", "4e", 0.0656, 0.0947, 0.1796], ["Mg", "4e", 0.4491, 0.079, 0.8236], ["V", "4e", 0.1897, 0.6492, 0.9732], ["O", "4e", 0.1493, 0.1729, 0.6311], ["O", "4e", 0.2373, 0.0261, 0.9837], ["O", "4e", 0.2569, 0.5731, 0.1741], ["O", "4e", 0.2958, 0.5699, 0.8261], ["O", "4e", 0.3261, 0.7145, 0.5155]], "relaxed_in": "r²SCAN", "starting_structure": "a calculated one from the Materials Project"}, "values": {"net_doping_per_cm3": [1e+18, 1e+19, 1e+20, 1e+21], "seebeck_coefficient_microvolt_per_K": {"300 K": [761, 563, 365, 168], "600 K": [803, 604, 406, 205], "900 K": [822, 624, 425, 224]}, "seebeck_coefficient_with_scattering_by_density_of_states_microvolt_per_K": {"300 K": [745, 547, 351, 172], "600 K": [826, 627, 429, 234], "900 K": [849, 650, 452, 252]}, "seebeck_coefficient_by_axis_microvolt_per_K": {"best conducting": {"300 K": [781, 582, 384, 186], "600 K": [815, 617, 418, 216], "900 K": [828, 630, 431, 228]}, "second": {"300 K": [732, 534, 336, 136], "600 K": [776, 578, 379, 178], "900 K": [805, 607, 408, 209]}, "third": {"300 K": [795, 596, 398, 198], "600 K": [825, 626, 427, 224], "900 K": [839, 640, 442, 239]}}, "conductivity_over_relaxation_time_1e18_per_ohm_m_s": {"300 K": [0.0058, 0.058, 0.58, 5.4], "600 K": [0.0047, 0.047, 0.46, 4.4], "900 K": [0.004, 0.04, 0.4, 3.8]}, "conductivity_over_relaxation_time_by_axis_1e18_per_ohm_m_s": {"best conducting": {"300 K": [0.0082, 0.082, 0.82, 8.2], "600 K": [0.0075, 0.075, 0.75, 7.3], "900 K": [0.0067, 0.067, 0.67, 6.5]}, "second": {"300 K": [0.0076, 0.076, 0.75, 6.4], "600 K": [0.0048, 0.048, 0.47, 4.2], "900 K": [0.0037, 0.037, 0.37, 3.4]}, "third": {"300 K": [0.0017, 0.017, 0.17, 1.8], "600 K": [0.0017, 0.017, 0.17, 1.7], "900 K": [0.0016, 0.016, 0.16, 1.6]}}, "fermi_level_below_the_valence_band_top_eV": {"300 K": [-0.17, -0.11, -0.05, 0.02], "600 K": [-0.39, -0.27, -0.15, -0.02], "900 K": [-0.62, -0.44, -0.26, -0.07]}, "conductivity_mass_in_electron_masses": {"300 K": [4.8, 4.8, 4.8, 5.2], "600 K": [6.0, 6.0, 6.1, 6.4], "900 K": [7.1, 7.1, 7.1, 7.4]}, "seebeck_mass_in_electron_masses": {"300 K": [8.0, 7.9, 7.9, 7.2], "600 K": [5.5, 5.5, 5.4, 5.0], "900 K": [4.3, 4.3, 4.2, 3.9]}, "highest_power_factor_over_relaxation_time_1e10_W_per_m_K2_s": {"300 K": 15, "600 K": 18, "900 K": 19}, "doping_at_that_power_factor_per_cm3": {"300 K": 9e+20, "600 K": 1e+21, "900 K": 1e+21}, "seebeck_coefficient_at_that_power_factor_microvolt_per_K": {"300 K": 181, "600 K": 205, "900 K": 224}, "gap_of_these_bands_eV": 3.36}, "ground_state": {"method": "r²SCAN", "program": "dft", "energy_above_hull_meV_per_atom": 0, "magnetic_order": "none"}, "notes_on_the_results": {"notes": ["The bands have a gap of 3.36 eV, against a gap of 3.47 eV without spin–orbit coupling.", "Within 0.3 eV of their top, the valence bands have maxima at the zone-boundary point k = (0.5, 0, −0.5) (one valley, shared by 2 bands) and at a point near k = (0.42, 0, 0.22) (2 valleys, 0.19 eV lower). Here k is in the reciprocal axes of the conventional cell. Valleys with a barrier of under 15 meV between them count as one. Where two bands cross, the interpolation can make the crossing look like a valley.", "The sums count the calculated bands' states within 1.2 eV of the band edges, with BoltzTraP2's limit on the Fermi function's argument (fd._FD_XMAX) set to 60. For the second set, our script finds the mean squared velocity at each energy in bins of 0.005 meV, on up to eight randomly shifted k-meshes.", "BoltzTraP2 interpolated the bands from 523 k-points that symmetry leaves distinct, and misses further points near the edges by about 2 meV. The crystal's lattice planes lie up to 11.6 Å apart, so each k-point near a band edge was put on a line of 12 across the zone, at right angles to those planes. As a check, the sums were repeated with lines of half as many, and with a Fourier series that is smoother from one line to the next, each time with other random shifts. That changes the given tables of Seebeck coefficients and conductivities by 3% or less, with a coefficient's size taken as at least 86 μV/K and at most 500.", "The highest power factor is sought among the dopings of 10¹⁷ to 10²¹ per cm³ that give the coefficient the carriers' own sign, and leave the Fermi level within 0.5 eV of the gap. At 600 and 900 K it is still rising at one of those limits.", "The remaining notes are on the crystal's structure and ground state.", "Learned potentials relaxed some other structures of this formula and put them higher, and DFT didn't calculate them, so one may still be lower.", "The ground state's band edges weren't searched for again with spin–orbit coupling, so its gap with that may be too wide.", "Without spin–orbit coupling, a wide gap in r²SCAN of an oxide of Bi is typically within about 10% of the measured edge of absorption."]}, "run_times": {"this_property": ["r²SCAN+SOC single point with band energies, 4 runs (32 atoms, 24 k-points): from 24 s (bands at 5 k-points) to 89 s (bands at 86 k-points) on 16 vCPUs (AMD EPYC), summing to 4.1 min.", "r²SCAN+SOC single point with band energies, 3 runs (32 atoms, 24 k-points): from 2.5 min (bands at 116 k-points) to 4.6 min (bands at 115 k-points) on 16 vCPUs (Intel Xeon), summing to 12 min.", "BoltzTraP2, band interpolation and Boltzmann transport, 3 runs (32 atoms, 28 bands): from 15 s (523 irreducible k-points) to 21 s (275 irreducible k-points) on 4 vCPUs (AMD EPYC), summing to 52 s.", "BoltzTraP2, band interpolation and search for valleys (32 atoms, 28 bands, 183 irreducible k-points): 2 s on 4 vCPUs (AMD EPYC).", "Together these used 4.2 vCPU-hours."]}}